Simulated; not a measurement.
{"formula": "Si5O(PO4)6", "space_group": "R-3", "property": "point defect", "of": {"defect": "interstitial Li"}, "method": {"name": "HSE06 supercell at one k-point, with the atoms held where r²SCAN left them after a search in PBEsol, and corrected for its size", "program": "VASP 6.6.1, with our DFT code for the band gap and the permittivities, and pydefect 0.10.1 for the correction"}, "notes": ["Charges from +1 to −1 were calculated, in a supercell of 108 atoms whose images lie 9.3 Å apart. There, at one mean-value k-point, away from Γ, VASP relaxed seven defect structures with PBEsol, and then, with r²SCAN, the best at each charge that the defect held. A relaxation stops, often at its first step in the second functional, once it is predicted to gain under 4 meV more in the first or 8 meV in the second, and that gain is counted. One that runs out of steps may have up to 50 meV left. The size correction (after Kumagai and Oba) uses a static permittivity of 5.0 to 5.4 by axis.", "Only its likeliest places were calculated, so a lower one may have been missed. Only the nearest neighbours are listed, so longer bonds may be left out.", "The remaining notes are on the crystal's structure and ground state.", "The gap in r²SCAN is typically 20 to 30% too narrow, by our tests."], "caution": "Some of these results are doubtful; see the notes after them.", "structure": {"cell": {"a": 7.868, "c": 24.196}, "sites": [["Si", "3a", 0, 0, 0], ["Si", "6c", 0, 0, 0.1799], ["Si", "6c", 0, 0, 0.4342], ["P", "18f", 0.0191, 0.2856, 0.9075], ["O", "3b", 0, 0, 0.5], ["O", "18f", 0.0206, 0.8188, 0.4101], ["O", "18f", 0.0647, 0.2092, 0.9593], ["O", "18f", 0.0804, 0.8742, 0.7783], ["O", "18f", 0.0828, 0.87, 0.1374]], "relaxed_in": "r²SCAN", "starting_structure": "a calculated one from the Materials Project"}, "values": {"host_band_gap_eV": 7.84, "stable_charges": [1], "further_charges_may_be_stable": true, "transition_levels": []}, "ground_state": {"method": "r²SCAN", "program": "our DFT code", "energy_above_hull_meV_per_atom": 0, "magnetic_order": "none"}, "notes_on_the_results": {"notes": ["VASP then ran HSE06 on three of the defect's structures and on the perfect cell, with the atoms held. Those are the states that were stable in r²SCAN or might become so, and the hybrid hasn't tested any other charge. The valence-band top is the perfect cell's highest level, moved by r²SCAN's step from its k-point to the true top, and the gap of 7.8 eV is HSE06's by our DFT code.", "The study in r²SCAN has these doubts. A charge more negative than 0 would be unusual for this defect, and isn't counted. Whether a charge more negative than +1 is stable isn't known, since that turns on an energy that this method can't give. The hybrid ran only on its structures, so a level beside a charge of −1 isn't settled here either.", "As the Fermi level rises through the gap, the defect's charge seems to go from +1 to −1. (+1/−1) isn't settled, and came out 6.20 eV above the valence-band top and 1.64 eV below the conduction-band bottom. It takes more than one electron at once (negative U), and there the charge 0 lies 0.32 eV higher.", "Counting from the valence-band top, the study from r²SCAN's energies, in the same gap, has (+1/−1) at 6.21 eV. Not all of that study's levels are settled.", "At a charge of +1, it has 4 O at 1.99 to 2.42 Å. At a charge of −1, it has 3 O at 1.86 to 2.21 Å, and one O atom has moved 1.0 Å off its site.", "At a charge of −1 the defect has more electrons than its kind usually holds. The extra electrons may be trapped on the host's atoms beside it, and no run shows whether they would be lower if trapped far away.", "HSE06 often makes so wide a gap too narrow, by a few tenths of an eV or, in the widest, by over 2 eV, so levels may lie further from one edge or both than is given, and one just inside the true gap may be missed."], "on_the_method": {"known_error": "This sort of defect wasn't checked systematically, but donors' levels deeper than 0.1 eV were 0.3 eV from measured ones on average, and anion vacancies' 0.5 eV."}}, "run_times": {"this_property": ["Our DFT code, r²SCAN single point (36 atoms, 25 k-points): 10 s on 4 vCPUs (AMD EPYC).", "Our DFT code, HSE06 single point with band energies (36 atoms, 16 k-points, bands at 1 k-point): 66 s on 16 vCPUs (AMD EPYC).", "Our DFT code, r²SCAN single point with band energies (36 atoms, 4×4×4 k-mesh, bands at 4 k-points): 8 s on 16 vCPUs (AMD EPYC).", "Our DFT code, r²SCAN DFPT Γ-point phonons, permittivity and Born charges with their ground state (36 atoms, 25 k-points, further k-points of its own for the field's response): 82 s on 16 vCPUs (AMD EPYC).", "pydefect, finite-size charge corrections, 9 runs: 2 to 3 s each on 4 vCPUs (AMD EPYC), summing to 22 s.", "Its runs, timed or not, include those on the perfect crystal, and the semilocal search for the defect's structures."]}}